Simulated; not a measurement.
{"material": "amorphous SiO₂/largely crystalline HfO₂ with an oxide layer of 50% Dy and 50% Li", "family": "dipole layers between amorphous silica and largely crystalline hafnia", "design": {"dopant": "Li", "codopant": "Dy", "share": 50}, "added_cations_1e14_per_cm2": {"Dy": 3.63, "Li": 3.63}, "method": "Learned potentials made this structure. NEP89 quenched the two films, and PET-MAD relaxed them, and then, with every mass set to 25 u, melted the middle of the stack at 5000 K, held it at 3200 K for 4.5 ps, cooled it to 1400 K in 9 ps and then to 100 K, and relaxed it. r²SCAN in our DFT code at 500 eV (PAW, Γ point, dipole correction) then relaxed it for up to 12 steps, towards 0.12 eV/Å. Atoms tagged 0 stayed where the potentials put them, and those tagged 2 moved as one body. The undoped stacks' and crystalline oxides' values were calculated beforehand in our DFT code, with the same PAW files. A threshold shift is the vacuum step of a blank, which is the same stack with a layer of HfO₂, less this stack's. The learned potential is poor for open 4f shells, so it melted Y in place of Dy, and only the DFT relaxation tells the two apart. There Dy is trivalent, with its 4f electrons held in the core, so their levels are left out of the gap.", "check_against_measurements": "This method missed its check: for six elements, differences between mean shifts were 0.32 V off, where 0.25 was allowed and predicting no change gives 0.44. That supports a large change's direction, and not its size. The other quantities are unchecked. Measured with Dy alone, in other stacks: about −0.25 V from a 1 nm cap, of which an unknown share reached the interface (Van Elshocht et al., Journal of Vacuum Science and Technology B 27, 209, 2009). No measured shift was compared for Li.", "limits": "There is no silicon channel, gate metal or fixed charge, and the layer was put at the interface by hand. The potentials have no explicit long-range electrostatics. PET-MAD's energies favour large dipoles more than r²SCAN's do, so it probably exaggerates differences between layers. The slab's free faces can set its gap. The melt's height is fixed by an assumed volume for each oxide, which the added thickness mostly repeats.", "note": "This is one small glass. Its step scatters from glass to glass by 0.6 to 1.2 V, depending on the layer, so only the mean of many is a prediction. A state's shares are as our DFT code divides it among the atoms, and another division would give other shares.", "caution": "Some of these results are doubtful; see the notes after them.", "zero_of_the_shifts": "The blank only adds HfO₂ to HfO₂, which should shift nothing, yet its vacuum step lies 0.26 ± 0.05 V from that of the stack with no layer, for an unknown cause. So the zero of these shifts is unsure by about that much, and those from the blank were mostly more negative than the measured ones.", "threshold_shift_of_all_cells_V": {"mean": -0.614, "standard_error": 0.071, "cells": 128, "mean_from_the_stack_with_no_layer": -0.349}, "r2SCAN": {"vacuum_step_hafnia_less_silica_eV": -0.376, "slab_gap_eV": 4.186, "highest_filled_state_shares": {"O": 0.94, "Si": 0.0, "Hf": 0.04, "Dy": 0.0, "Li": 0.01}, "lowest_empty_state_shares": {"O": 0.4, "Si": 0.0, "Hf": 0.6, "Dy": 0.0, "Li": 0.0}, "threshold_shift_V": -1.478, "largest_force_left_eV_per_angstrom": 0.108, "dopants": {"Dy": {"effective_coordination_number": 5.04, "oxygen_bond_angstrom": 2.253, "share_of_its_oxygens_on_Si": 0.71, "share_of_its_oxygens_on_Hf": 0.35}, "Li": {"effective_coordination_number": 3.03, "oxygen_bond_angstrom": 1.932, "share_of_its_oxygens_on_Si": 0.46, "share_of_its_oxygens_on_Hf": 0.62}}, "Si_O_Si_bridges": 42, "oxygens_on_one_Si": 13, "O_O_bonds": 0}, "structure_from_the_learned_potentials": {"cell_angstrom": [10.5, 10.5, 28.0], "elements": "O O O O O O O O O O Si O O Si O Si O Si Si Si O O Si O Si Si O O O O O O O O O Si Si Si Si O O O O Si Si Si Si O O O O O O Si O Si Si Si O Si Si O O O Si O O O O O O O Hf O O Hf O O O Hf Hf O Hf O Hf Hf Hf Hf O Hf O O Hf O O O Hf Hf Hf O O O O O O O O O O O O Hf Hf O Hf Hf O O O Hf O O Hf O O O O O Hf O O O O O O Hf O O Hf O O O O Hf Dy O O Dy Li Li O O O O O Li Dy Li O Dy", "tags": "0000001010011001100101110011100000010111111100110101001010111010101111111112112222111122112121221122222111122212112212111111212121221221221122221111111111111111", "positions_angstrom": [[5.554, 1.892, 6.273], [6.562, 4.452, 5.765], [10.26, 9.547, 7.711], [0.335, 1.472, 8.829], [4.855, 10.169, 7.638], [3.696, 0.195, 5.297], [9.65, 3.254, 11.778], [0.95, 10.071, 5.384], [8.598, 8.817, 10.99], [6.982, 8.707, 7.739], [5.445, 3.518, 6.567], [9.862, 9.436, 16.869], [4.942, 1.538, 11.455], [2.313, 3.588, 6.201], [0.058, 5.784, 7.976], [3.507, 7.324, 9.708], [2.321, 5.477, 12.75], [0.138, 5.9, 6.362], [1.889, 1.726, 8.433], [2.712, 9.333, 11.968], [4.656, 7.613, 8.543], [2.09, 7.127, 8.936], [9.987, 7.452, 14.393], [7.977, 3.771, 9.798], [2.177, 0.62, 5.757], [10.296, 10.442, 9.039], [7.974, 5.226, 12.091], [2.934, 3.273, 11.449], [7.031, 2.828, 12.221], [8.821, 9.131, 5.68], [3.919, 3.954, 6.11], [5.776, 3.847, 8.157], [0.394, 7.495, 6.012], [2.238, 0.575, 7.366], [6.264, 9.827, 5.497], [6.306, 1.376, 12.329], [7.304, 8.705, 6.125], [3.374, 1.727, 11.146], [0.783, 6.256, 9.368], [9.663, 8.198, 12.929], [8.667, 0.25, 9.235], [6.296, 5.636, 10.204], [3.47, 8.975, 13.339], [2.559, 4.866, 11.315], [7.601, 5.665, 6.207], [6.919, 4.729, 8.961], [7.72, 9.972, 10.274], [1.339, 8.49, 12.041], [7.612, 5.646, 7.83], [3.657, 5.944, 10.607], [9.173, 5.46, 5.761], [7.41, 0.396, 11.578], [2.057, 3.175, 7.748], [10.387, 9.056, 6.168], [0.352, 9.721, 10.322], [5.102, 0.3, 6.153], [6.515, 5.97, 11.831], [5.566, 8.991, 8.503], [3.531, 8.63, 10.685], [9.984, 0.118, 15.696], [8.154, 3.71, 11.455], [7.103, 7.134, 5.67], [2.598, 0.474, 11.847], [1.957, 2.213, 5.335], [10.31, 8.438, 11.335], [1.336, 4.87, 5.851], [6.193, 9.543, 9.887], [6.41, 7.518, 12.291], [1.286, 4.897, 10.198], [10.347, 7.078, 10.378], [2.981, 1.57, 9.581], [6.2, 0.591, 13.71], [4.73, 2.852, 17.451], [6.515, 1.6, 17.024], [8.164, 6.875, 19.073], [1.242, 7.119, 21.171], [8.426, 7.652, 15.066], [8.21, 4.358, 18.574], [8.241, 5.754, 22.646], [9.992, 4.454, 22.275], [4.744, 1.87, 21.174], [4.744, 5.751, 22.643], [10.131, 5.308, 18.595], [8.304, 1.619, 19.006], [1.346, 2.462, 16.54], [8.266, 8.034, 17.35], [6.49, 9.703, 22.273], [6.494, 4.458, 22.274], [8.279, 3.785, 15.204], [6.524, 0.167, 18.524], [6.49, 8.23, 20.881], [1.293, 6.897, 19.014], [1.241, 1.868, 21.175], [1.216, 9.552, 18.587], [1.24, 8.559, 22.696], [8.24, 0.501, 22.65], [4.747, 7.996, 17.078], [9.954, 0.28, 18.631], [9.99, 9.705, 22.274], [2.993, 2.98, 20.889], [9.992, 2.98, 20.887], [8.239, 8.56, 22.693], [4.745, 3.31, 22.7], [2.901, 3.815, 17.236], [6.73, 6.695, 17.021], [4.778, 6.867, 18.864], [1.327, 3.133, 14.8], [4.738, 0.501, 22.645], [9.992, 8.23, 20.884], [2.992, 8.232, 20.883], [10.152, 5.91, 14.15], [8.241, 7.118, 21.168], [2.955, 5.492, 18.562], [0.765, 8.127, 15.144], [4.741, 7.119, 21.169], [2.993, 4.454, 22.276], [1.242, 1.569, 18.903], [1.242, 5.75, 22.644], [10.257, 3.767, 17.173], [6.477, 5.458, 18.597], [1.33, 4.425, 19.133], [3.229, 1.413, 16.941], [1.266, 8.001, 17.202], [4.775, 9.574, 18.649], [8.243, 3.311, 22.7], [6.547, 9.287, 16.856], [9.989, 5.702, 20.688], [8.26, 9.559, 18.787], [8.242, 1.868, 21.175], [4.732, 1.614, 19.05], [1.241, 3.308, 22.703], [2.984, 0.452, 20.689], [3.056, 9.186, 16.794], [2.992, 5.703, 20.689], [9.987, 0.452, 20.69], [3.014, 0.077, 18.438], [4.741, 8.559, 22.697], [6.489, 0.453, 20.689], [8.246, 3.01, 17.068], [2.888, 6.72, 16.984], [1.239, 0.5, 22.648], [6.493, 5.703, 20.686], [6.494, 2.981, 20.886], [2.99, 9.706, 22.274], [10.115, 3.907, 13.903], [4.738, 4.301, 18.891], [1.031, 0.504, 15.497], [6.836, 5.608, 15.052], [2.333, 9.672, 14.905], [6.757, 0.474, 15.474], [6.232, 4.172, 16.806], [8.84, 0.002, 14.61], [5.57, 5.307, 13.006], [9.638, 1.378, 16.777], [5.013, 7.075, 15.249], [2.386, 3.003, 19.06], [7.628, 9.161, 13.244], [10.479, 3.335, 10.117], [9.998, 6.803, 17.202], [3.948, 6.838, 13.417]]}, "structure_after_r2SCAN": {"cell_angstrom": [10.5, 10.5, 28.0], "elements": "O O O O O O O O O O Si O O Si O Si O Si Si Si O O Si O Si Si O O O O O O O O O Si Si Si Si O O O O Si Si Si Si O O O O O O Si O Si Si Si O Si Si O O O Si O O O O O O O Hf O O Hf O O O Hf Hf O Hf O Hf Hf Hf Hf O Hf O O Hf O O O Hf Hf Hf O O O O O O O O O O O O Hf Hf O Hf Hf O O O Hf O O Hf O O O O O Hf O O O O O O Hf O O Hf O O O O Hf Dy O O Dy Li Li O O O O O Li Dy Li O Dy", "tags": "0000001010011001100101110011100000010111111100110101001010111010101111111112112222111122112121221122222111122212112212111111212121221221221122221111111111111111", "positions_angstrom": [[5.554, 1.892, 6.273], [6.562, 4.452, 5.765], [10.26, 9.547, 7.711], [0.335, 1.472, 8.829], [4.855, 10.169, 7.638], [3.696, 0.195, 5.297], [9.612, 3.215, 11.743], [0.95, 10.071, 5.384], [8.595, 8.798, 10.918], [6.982, 8.707, 7.739], [5.445, 3.518, 6.567], [9.929, 9.299, 16.627], [4.934, 1.476, 11.423], [2.313, 3.588, 6.201], [0.058, 5.784, 7.976], [3.494, 7.354, 9.69], [2.237, 5.394, 12.737], [0.138, 5.9, 6.362], [1.889, 1.726, 8.433], [2.716, 9.337, 11.905], [4.656, 7.613, 8.543], [2.098, 7.117, 8.896], [10.021, 7.34, 14.238], [7.969, 3.775, 9.799], [2.177, 0.62, 5.757], [10.296, 10.442, 9.039], [7.884, 5.196, 12.085], [2.977, 3.272, 11.396], [6.982, 2.794, 12.196], [8.821, 9.131, 5.68], [3.919, 3.954, 6.11], [5.776, 3.847, 8.157], [0.394, 7.495, 6.012], [2.238, 0.575, 7.366], [6.264, 9.827, 5.497], [6.303, 1.318, 12.289], [7.304, 8.705, 6.125], [3.37, 1.71, 11.134], [0.805, 6.24, 9.346], [9.686, 8.133, 12.814], [8.67, 0.263, 9.204], [6.244, 5.633, 10.148], [3.512, 8.946, 13.238], [2.542, 4.846, 11.293], [7.601, 5.665, 6.207], [6.919, 4.729, 8.961], [7.725, 9.972, 10.234], [1.381, 8.43, 11.948], [7.612, 5.646, 7.83], [3.613, 6.016, 10.662], [9.173, 5.46, 5.761], [7.44, 0.398, 11.531], [2.057, 3.175, 7.748], [10.387, 9.056, 6.168], [0.349, 9.731, 10.321], [5.102, 0.3, 6.153], [6.431, 5.935, 11.766], [5.566, 8.991, 8.503], [3.518, 8.719, 10.572], [10.066, -0.007, 15.476], [8.114, 3.687, 11.464], [7.103, 7.134, 5.67], [2.558, 0.48, 11.836], [1.957, 2.213, 5.335], [10.328, 8.411, 11.274], [1.336, 4.87, 5.851], [6.192, 9.55, 9.877], [6.366, 7.472, 12.227], [1.294, 4.875, 10.159], [10.341, 7.063, 10.315], [2.98, 1.543, 9.57], [6.192, 0.491, 13.641], [4.817, 2.686, 17.198], [6.604, 1.464, 16.803], [8.246, 6.674, 18.821], [1.32, 6.908, 20.912], [8.464, 7.567, 14.892], [8.295, 4.178, 18.287], [8.319, 5.543, 22.388], [10.07, 4.243, 22.017], [4.822, 1.659, 20.915], [4.822, 5.54, 22.384], [10.211, 5.135, 18.318], [8.378, 1.432, 18.764], [1.468, 2.32, 16.298], [8.34, 7.879, 17.128], [6.568, 9.492, 22.014], [6.572, 4.247, 22.015], [8.303, 3.649, 14.946], [6.616, 0.007, 18.293], [6.568, 8.02, 20.622], [1.368, 6.698, 18.75], [1.319, 1.658, 20.916], [1.29, 9.38, 18.35], [1.318, 8.348, 22.437], [8.317, 0.29, 22.392], [4.831, 7.851, 16.884], [10.032, 0.115, 18.381], [10.067, 9.494, 22.015], [3.07, 2.769, 20.631], [10.07, 2.77, 20.629], [8.316, 8.349, 22.434], [4.823, 3.1, 22.442], [3.009, 3.666, 16.956], [6.796, 6.554, 16.792], [4.854, 6.674, 18.63], [1.502, 2.954, 14.55], [4.816, 0.29, 22.387], [10.07, 8.019, 20.625], [3.069, 8.021, 20.625], [10.123, 5.802, 13.968], [8.319, 6.908, 20.91], [3.036, 5.305, 18.299], [0.842, 7.974, 14.938], [4.818, 6.908, 20.91], [3.071, 4.243, 22.017], [1.331, 1.395, 18.639], [1.32, 5.539, 22.386], [10.337, 3.651, 16.805], [6.555, 5.28, 18.344], [1.402, 4.226, 18.827], [3.332, 1.246, 16.687], [1.353, 7.843, 16.973], [4.862, 9.4, 18.419], [8.32, 3.1, 22.442], [6.633, 9.164, 16.618], [10.067, 5.491, 20.43], [8.342, 9.38, 18.563], [8.32, 1.657, 20.917], [4.802, 1.429, 18.792], [1.319, 3.097, 22.445], [3.062, 0.242, 20.431], [3.136, 9.037, 16.577], [3.07, 5.492, 20.431], [10.065, 0.241, 20.432], [3.097, -0.086, 18.2], [4.819, 8.348, 22.438], [6.567, 0.242, 20.431], [8.311, 2.858, 16.784], [2.979, 6.567, 16.738], [1.316, 0.289, 22.389], [6.571, 5.492, 20.427], [6.572, 2.77, 20.628], [3.068, 9.495, 22.015], [10.226, 3.79, 13.828], [4.821, 4.108, 18.648], [1.116, 0.367, 15.295], [6.878, 5.483, 14.814], [2.525, 9.684, 14.798], [6.754, 0.284, 15.361], [6.284, 4.04, 16.539], [8.928, -0.088, 14.384], [5.458, 5.241, 12.882], [9.707, 1.243, 16.548], [5.103, 7.004, 15.048], [2.492, 2.816, 18.826], [7.635, 9.074, 13.145], [10.369, 3.302, 10.045], [10.069, 6.661, 16.957], [3.863, 6.782, 13.353]]}, "notes_on_the_results": {"known_limit": "Where our DFT code holds a lanthanide's 4f shell in the core, it uses pslibrary's PAW files with an added f projector. That projector was set by agreement with VASP, so a repeat in VASP isn't wholly independent. "}, "run_times": ["melt and quench of 2 cells with the learned potential PET-MAD, 64 runs (160 atoms): 2,082 to 7,195 s each on 4 vCPUs (AMD EPYC, Intel Xeon).", "r²SCAN relaxation in our DFT code, 128 runs (160 atoms): 103 to 866 s each on 16 vCPUs (AMD EPYC, Intel Xeon).", "HSE06 single point in our DFT code, 4 runs (160 atoms): 633 to 886 s each on 16 vCPUs (AMD EPYC, Intel Xeon)."]}